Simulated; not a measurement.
{"formula": "CaSeO3", "space_group": "P2_1/c", "property": "spin–orbit splittings at the band edges", "method": {"name": "r²SCAN with spin–orbit coupling", "program": "dft", "known_error": "In our tests on 11 semiconductors with no atom heavier than tellurium, r²SCAN's split-off energies were typically 5% under the measured ones (in Carrier and Wei, arXiv:cond-mat/0403409), while its gaps are usually too narrow, and its spin splittings have had only one test against measurement (Sakano et al., arXiv:1205.3005)."}, "notes": ["The bands, and so the gap, were made self-consistent with spin–orbit coupling, with no atom moved.", "The crystal has an inversion, which with time reversal keeps every level twofold, so no band's spins are split.", "Coordinates of k are in the reciprocal axes of the conventional cell.", "The remaining notes are on the crystal's structure and ground state.", "A crystal with this formula and space group has been made, but this one began from another, predicted structure, and needn't have the same arrangement of atoms.", "The gap in r²SCAN+rVV10 is typically 20 to 30% too narrow, by our tests."], "values": {"r²SCAN_gap_without_the_coupling_eV": 4.64, "r²SCAN_gap_with_the_coupling_eV": 4.64, "valence_top_at": "zone-boundary point k = (0.5, 0, 0)", "conduction_bottom_at": "Γ", "valence_spin_splitting_meV": 0, "valence_spin_splitting_coefficient_α_eV_Å": 0, "conduction_spin_splitting_meV": 0, "conduction_spin_splitting_coefficient_α_eV_Å": 0}, "structure": {"cell": {"a": 6.287, "b": 6.371, "c": 8.251, "beta": 101.25}, "sites": [["Ca", "4e", 0.0617, 0.1574, 0.2021], ["Se", "4e", 0.3189, 0.6593, 0.0987], ["O", "4e", 0.0952, 0.6761, 0.5817], ["O", "4e", 0.2399, 0.0254, 0.7241], ["O", "4e", 0.2611, 0.5565, 0.9071]], "relaxed_in": "r²SCAN+rVV10", "starting_structure": "a calculated one from the Alexandria database"}, "ground_state": {"method": "r²SCAN+rVV10", "program": "dft", "energy_above_hull_meV_per_atom": 57, "magnetic_order": "none"}, "notes_on_the_results": {"notes": ["Without the coupling, neither edge is a threefold level that lies clear of the other bands, so no split-off energy is given.", "The remaining notes are on the crystal's structure and ground state.", "The crystal lies 57 meV per atom above another structure of this formula, one from the Materials Project in space group P2_1/c too but with its atoms arranged differently."]}, "run_times": {"this_property": ["r²SCAN single point (20 atoms, 30 k-points): 12 s on 4 vCPUs (AMD EPYC).", "r²SCAN single point (20 atoms, 120 k-points): 11 s on 16 vCPUs (AMD EPYC).", "r²SCAN single point with band energies (20 atoms, 30 k-points, bands at 74 k-points): 16 s on 16 vCPUs (AMD EPYC).", "r²SCAN single point with band energies, 2 runs (20 atoms, 30 k-points): 17 s (bands at 20 k-points) and 19 s (bands at 21 k-points) on 4 vCPUs (AMD EPYC).", "r²SCAN+SOC single point with band energies (20 atoms, 30 k-points, with a search for the band edges over many further k-points): 17 s on 16 vCPUs (AMD EPYC).", "Together these used 15 vCPU-minutes."]}}